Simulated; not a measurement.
{"what": "Modifying a surface, as before an etch: added Cl, on bare Al(100)", "coverage": "24 Cl atoms in the cell, which is 18.9 per nm², or 3/2 for each (1×1) cell of the unreconstructed face", "series": "The coverage changes, through 1, 4, 8, 12, 16 and 24 in the cell.", "method": "Plane-wave PAW DFT in our DFT code, with a smooth cutoff centred on 570 eV, a Γ-centred 3×3 mesh, a dipole correction, and Gaussian smearing of 0.2 eV, extrapolated to zero. Slabs and gases were relaxed in r²SCAN+rVV10. RPBE and rev-vdW-DF2 are single points on the r²SCAN+rVV10 structures and lattice, and of those only rev-vdW-DF2 has dispersion. The cell keeps the untreated lattice, so a modified layer can be strained. Energies have no zero-point, thermal or spin–orbit terms, and none is a barrier. Each slab's energy had a search for lower electronic states, spin-polarised ones included. Each gas is the lowest of a few shapes, in each functional's own lowest spin, which needn't be the measured ground state.", "starting_surface": "Al₈₀, over 127.3 Å². The slab was cut from the bulk crystal, with 5 atomic layers. The lowest 2 are held at the bulk's places.", "search": "Basin hopping with short anneals, on the learned potentials PET-MAD-XS and PET-MAD-S (1.6), which have no spin, tried 23,698 structures, with the added atoms on the surface, in its bonds and beneath it. From the lowest, 400 more were tried on another learned potential. In at least one round the lowest there didn't count, as part of its layer had come off or stood too high. The lowest structures with other added elements were also tried here, first on a learned potential. The surface's own atoms could move, but none was added or lost. A structure didn't count if a molecule had come off, if two like added atoms had bonded, if one lay among the held atoms, or if it stood over 6 Å above the starting top. As that limit had refused lower structures here, a last search of 5,215 more, and then on the other potential, allowed 9 Å. DFT calculated 21 of them and relaxed 9, with PET-MAD-S choosing the optimiser's steps. DFT ranked them without spin, apart from the few that had a search for lower states. The lowest in this cell needn't be the real surface's form, nor one that it can reach.", "known_errors": "This kind's check against measurements passed for structures, and missed for energies and levels. In r²SCAN+rVV10, 25 bond lengths of adatoms on metals, Si and Ge were off by a mean 1.3% (0.03 Å), and the commonest site was right in all 30 layers, though for I on Ni(100) the lowest structure was a rebuilt one, and not the measured overlayer. It overbound H, O, Cl and I on metals by a mean 12% of the bond to the free atom (0.41 eV in 14 cases, against a mark of 8%), and by 28% in the four with a halogen. On those 14, rev-vdW-DF2 erred by 12% and RPBE by 5%. They take the lowest calculated coverage, which can be below the measured one. In r²SCAN+rVV10, eight changes of a work function, ionisation energy or electron affinity were off by a mean 38% (0.51 eV, against a mark of 25%), and 11 of 12 measured signs were right. The largest error was 87% (2.6 eV), for O on diamond, where the search found a rebuilt layer that the real surface needn't have. Against nine measured enthalpies of reactions among main-group gases, the bare electronic energies were off by a mean 2% (0.16 eV) in r²SCAN+rVV10, 8% in RPBE, 5% in rev-vdW-DF2 and 2% in HSE06. Against four of tungsten's fluorides, which also lack spin–orbit coupling, r²SCAN+rVV10 overbound by a mean 7% (0.9 eV). Removal energies haven't been checked against measurements, and aren't etch rates. They can jump by several eV between coverages, with how well the hole heals. Of about 1,600 whose remaining atoms another calculation also reached, a fifth were over 10% lower with the rest in its lowest known form. RPBE's removal energies can be far below the others'. In one test each on Si, TiN and HfO₂, relaxing the slabs in RPBE at its own volume raised them by 1, 5 and 19% (up to 0.65 eV), which closed under a fifth of that difference. A second search, twice as hard and from another seed, ended over 0.05 eV a cell above or below the first in 3 of 78 plain overlayers, and in 33 of 76 rebuilt layers. Those 33 differed by a median 3% of the mean reaction energy (0.04 eV), and four by over 10%. On the same structures and one k-point, VASP differed from our DFT code by a mean 0.7% in both 173 reaction energies (0.01 eV) and 100 removal energies (0.03 eV). Lower structures can still have been missed. A rebuilt layer's shift of levels depends on the structure that its search ended in, which all the methods share. In 76 such layers a second search moved it by a mean 22% (0.24 eV) in r²SCAN+rVV10, and by up to 2 eV, with a change of sign. It moved 78 plain overlayers' shifts by a mean 4%, and seven of those by 0.05 to 0.5 eV.", "lowest_structure_in_r²SCAN+rVV10": "Back bonds broken in the cell: 52. Added atoms that lie beneath a neighbour: 7. Atoms other than H, N, O, S and halogens that lie over 1.2 Å from the starting places that they best match: 9 Al (up to 6.9 Å; 6 lifted by over 1.5 Å, and at most 6.7). With so many moved, another matching of the atoms could give far fewer broken and new bonds. New bonds among the surface's own atoms: 2 Al–Al.", "reaction_energies_eV (negative is downhill)": [{"reaction": "1/2 Cl₂(g) → Cl(surface)", "mean_from_the_starting_surface": {"r²SCAN+rVV10": -2.38, "RPBE": -1.94, "rev-vdW-DF2": -2.21}, "methods_on_its_sign": "they agree", "mean_from_16_to_24_in_the_cell": {"r²SCAN+rVV10": -2.32, "RPBE": -1.97, "rev-vdW-DF2": -2.17}}, {"reaction": "Cl(g) → Cl(surface)", "mean_from_the_starting_surface": {"r²SCAN+rVV10": -3.69, "RPBE": -3.23, "rev-vdW-DF2": -3.62}, "methods_on_its_sign": "they agree"}, {"reaction": "HCl(g) → Cl(surface) + 1/2 H₂(g)", "mean_from_the_starting_surface": {"r²SCAN+rVV10": -1.42, "RPBE": -1.03, "rev-vdW-DF2": -1.35}, "methods_on_its_sign": "they agree"}], "taking_off_an_atom": {"about": "The energy to take one atom of the surface into the gas, alone or with ligands from within 5 Å. PET-MAD-S ranked up to 12 unlike atoms that have enough within that reach, mostly with only their own and the nearest others, and DFT relaxed what the easiest of those left behind. That had no further search, so each value is an upper bound on its reaction's energy in this cell. A lone atom was taken from a modified site. Bonds and moves are net changes, since a like atom can drop into the hole. Only these products were tried.", "from_this_surface": [{"leaves_as": "AlCl₃(g)", "its_unpaired_electrons_in_r²SCAN+rVV10": 0, "energy_eV": {"r²SCAN+rVV10": 1.16, "RPBE": 0.41, "rev-vdW-DF2": 1.07}, "methods_on_the_sign": "they agree", "bonds_cut": {"Al–Cl": 2}, "net_bonds_gained_by_the_rest": {"Al–Cl": 1}, "its_ligands": "It had 3 of its 3 ligands already.", "atoms_tried": 6, "largest_move_of_the_rest_Å": 2.39}, {"leaves_as": "AlCl(g)", "its_unpaired_electrons_in_r²SCAN+rVV10": 0, "energy_eV": {"r²SCAN+rVV10": 2.71, "RPBE": 1.91, "rev-vdW-DF2": 2.21}, "methods_on_the_sign": "they agree", "bonds_cut": {"Al–Cl": 3}, "net_bonds_gained_by_the_rest": {"Al–Cl": 1}, "its_ligands": "It had 1 of its 1 ligand already.", "atoms_tried": 6, "largest_move_of_the_rest_Å": 2.81}], "from_the_starting_surface": [{"leaves_as": "Al(g)", "its_unpaired_electrons_in_r²SCAN+rVV10": 1, "energy_eV": {"r²SCAN+rVV10": 4.15, "RPBE": 3.53, "rev-vdW-DF2": 3.69}, "methods_on_the_sign": "they agree", "bonds_cut": {"Al–Al": 8}, "atoms_tried": 1, "largest_move_of_the_rest_Å": 0.09}]}, "the_modified_layer": {"about": "All in r²SCAN+rVV10, as means over each group. For the surface's own atoms, two numbers are the values before and after the modification. Bonds are judged by distance. A back bond joins two of the starting surface's atoms, other than H and terminal groups, and counts as broken once it's 25% longer or another atom has gone into it. ICOHP (more negative for a stronger covalent bond, and not a bond energy) and the bond order ICOBI come from our DFT code's own, still provisional projection, and compare only between bonds of the same elements. Bader's charges are left out where their basins are in doubt. Löwdin's depend on the projection, and show only trends.", "added_atoms": [{"atoms": "10 Cl, bonded to 1 Al", "height_over_those_Å": 1.05, "Bader_charge_e": -0.82, "Löwdin_charge_e": -0.28, "Cl–Al": {"length_Å": 2.09, "range_Å": [2.07, 2.13], "ICOHP_eV": -7.2, "ICOBI": 0.91}}, {"atoms": "7 Cl, bonded to 2 Al", "height_over_those_Å": 1.12, "Bader_charge_e": -0.87, "Löwdin_charge_e": -0.15, "Cl–Al": {"length_Å": 2.3, "range_Å": [2.19, 2.5], "ICOHP_eV": -4.64, "ICOBI": 0.55}}, {"atoms": "4 Cl, bonded to 1 Al, with at least one of those over 0.6 Å above it", "height_over_those_Å": -1.61, "Bader_charge_e": -0.83, "Löwdin_charge_e": -0.26, "Cl–Al": {"length_Å": 2.104, "range_Å": [2.07, 2.17], "ICOHP_eV": -6.94, "ICOBI": 0.86}}, {"atoms": "3 Cl, bonded to 2 Al, with at least one of those over 0.6 Å above it", "height_over_those_Å": -0.64, "Bader_charge_e": -0.85, "Löwdin_charge_e": -0.15, "Cl–Al": {"length_Å": 2.297, "range_Å": [2.16, 2.55], "ICOHP_eV": -4.73, "ICOBI": 0.56}}], "lowest_and_highest_added_atom_over_the_starting_top_Å": [1.41, 7.78], "mean_distance_to_the_nearest_like_added_atom_Å": {"Cl": 3.44}, "the_surface's_atoms": [{"atoms": "7 Al, bonded to 1 Cl of the added atoms", "rise_Å": 0.09, "Bader_charge_e": [0.0, null], "change_of_Löwdin_charge_e": 0.16, "back_bonds_an_atom": {"before": 8.0, "kept": 5.7, "broken": 2.3, "new": {"Al": 0.4}}, "kept_back_bonds": {"to": "Al", "length_Å": [2.842, 2.822], "ICOHP_eV": [-1.99, -2.25], "ICOBI": [0.31, 0.359]}}, {"atoms": "1 Al, bonded to 3 Cl of the added atoms", "rise_Å": 0.47, "Bader_charge_e": [0.0, 1.38], "change_of_Löwdin_charge_e": 0.6, "back_bonds_an_atom": {"before": 8.0, "kept": 2.0, "broken": 6.0}, "kept_back_bonds": {"to": "Al", "length_Å": [2.858, 3.074], "ICOHP_eV": [-1.55, -2.33], "ICOBI": [0.251, 0.37]}}, {"atoms": "6 lifted Al, bonded to 4 Cl of the added atoms", "rise_Å": 5.35, "Bader_charge_e": [0.0, 2.47], "change_of_Löwdin_charge_e": 0.87, "back_bonds_an_atom": {"before": 8.0, "kept": 0.0, "broken": 8.0}}], "broken_back_bonds_in_the_cell": 52}, "levels_eV": {"work_function_before_and_after": {"r²SCAN+rVV10": [4.42, 5.05], "RPBE": [4.24, 4.92], "rev-vdW-DF2": [4.44, 5.13]}, "its_change": {"r²SCAN+rVV10": 0.63, "RPBE": 0.68, "rev-vdW-DF2": 0.7}}, "other_structures": {"others_that_r²SCAN+rVV10_relaxed_to_within_0.01_to_0.2_eV_a_cell": 2, "some_with_other_sites_or_bonds (which needn't be the next lowest)": [{"r²SCAN+rVV10_energy_above_this_one_eV_a_cell": 1.88, "added_atoms": "12 Cl bonded to 2 Al; 12 Cl bonded to 2 Al, with at least one of those over 0.6 Å above it. Broken bonds of the surface's own: 60."}, {"r²SCAN+rVV10_energy_above_this_one_eV_a_cell": 2.46, "added_atoms": "14 Cl bonded to 1 Al; 6 Cl bonded to 2 Al; 4 Cl bonded to 2 Al, with at least one of those over 0.6 Å above it. Broken bonds of the surface's own: 56. New ones: 2."}]}, "structure": {"about": "Relaxed in r²SCAN+rVV10, in Cartesian Å, and without its 48 deepest atoms.", "cell": [[11.281, 0.0, 0.0], [0.0, 11.281, 0.0], [0.0, 0.0, 27.0]], "added": ["Cl 1.16 6.09 17.83", "Cl 6.12 2.62 17.69", "Cl 3.17 11.05 17.66", "Cl 10.53 3.08 17.12", "Cl 6.96 10.72 16.93", "Cl 2.79 3.18 16.93", "Cl 9.59 8.47 16.69", "Cl 6.23 7.66 15.81", "Cl 2.94 7.73 15.08", "Cl 4.68 1.10 14.79", "Cl 1.23 0.83 14.76", "Cl 5.05 4.66 14.71", "Cl 8.05 1.96 14.67", "Cl 0.81 4.81 14.54", "Cl 8.50 5.77 14.11", "Cl 8.05 9.77 13.66", "Cl 11.21 8.09 13.48", "Cl 5.76 7.17 12.34", "Cl 2.46 6.09 11.90", "Cl 6.67 3.47 11.77", "Cl 3.13 10.06 11.72", "Cl 9.93 1.09 11.63", "Cl 10.31 4.37 11.59", "Cl 1.88 2.39 11.47"], "others": ["Al 0.86 4.33 16.77", "Al 2.82 1.08 16.09", "Al 6.55 1.47 16.01", "Al 7.91 9.12 15.65", "Al 6.44 6.12 14.11", "Al 1.64 6.76 13.79", "Al 10.70 8.36 11.15", "Al 11.26 2.58 10.52", "Al 9.79 10.54 10.19", "Al 9.78 6.17 10.17", "Al 7.17 7.05 10.04", "Al 7.09 9.84 9.97", "Al 1.38 9.78 9.96", "Al 4.40 9.91 9.86", "Al 1.30 7.05 9.84", "Al 7.06 4.26 9.83", "Al 5.59 5.67 8.08", "Al 2.85 0.04 8.06", "Al 0.01 0.00 8.05", "Al 2.81 5.62 8.04", "Al 2.88 8.45 8.04", "Al 2.84 2.83 8.02", "Al 5.68 0.08 8.02", "Al 5.65 8.41 8.00", "Al 8.45 0.01 8.00", "Al 8.42 2.82 7.99", "Al 5.59 2.86 7.98", "Al 8.47 8.43 7.98", "Al 11.26 2.81 7.96", "Al 11.26 5.64 7.95", "Al 8.50 5.64 7.90", "Al 11.20 8.48 7.90"]}, "run_times": ["r²SCAN+rVV10 relaxation of the starting surface in our DFT code, with other functionals' single points (80 atoms): 483 s on 16 vCPUs (AMD EPYC).", "r²SCAN+rVV10 relaxations of a gas in our DFT code, with other functionals' single points, 7 runs (1 to 4 atoms): 29 to 1,029 s each on 8 vCPUs (AMD EPYC).", "relaxations with the treatment undone, on the learned potential PET-MAD-S (1.6): 32 s on 32 vCPUs (AMD EPYC 9755).", "r²SCAN+rVV10 relaxations of the surfaces that products leave behind, in our DFT code, with other functionals' single points, 2 runs (79 to 102 atoms): 446 to 2,168 s each on 32 vCPUs (AMD EPYC 9755, Intel Xeon).", "basin hopping on the learned potentials PET-MAD-XS and PET-MAD-S (1.6), 3 runs (104 atoms): 2,407 to 3,759 s each on 16 vCPUs (AMD EPYC).", "random changes to structures, with no calculation, 4 runs: 6 to 10 s each on 4 vCPUs (AMD EPYC).", "relaxations with a learned potential, and not DFT, 7 runs (104 atoms): 1 to 43 s each on one shared H100.", "r²SCAN+rVV10 relaxations of a coverage's candidates in our DFT code, with other functionals' single points, 2 runs (104 atoms): 1,428 to 3,049 s each on 32 vCPUs (AMD EPYC 9755, Intel Xeon)."]}